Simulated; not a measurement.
{"formula": "Mg5Pd4Al", "space_group": "P4/mmm", "property": "relaxed structure and formation energy", "method": {"name": "r²SCAN", "program": "dft", "known_error": "On alloys and other crystals with few anions or none in our tests, it missed measured formation enthalpies by 0.05 eV per atom and volumes by 1.5% on average. Its competing phases and elements may have used any of our builds. Put on one zero, their energies agreed within 0.13 meV per atom in nine of ten, but about one magnetic run in fifty ended in another state."}, "notes": ["The hull is built from a list of measured and predicted phases of these elements, in the same method. Most of those were relaxed by a learned potential and then loosely by DFT, which in a few left the potential's cell as it was.", "In our tests the cohesive energies of 22 transition metals missed by 0.4 eV per atom on average, and a compound carries its elements' errors in proportion.", "The states at the Fermi level are averaged over about 0.1 eV.", "A label such as Mg1 counts that element's sites, in the structure's order.", "The formation energy is relative to hcp Mg, fcc Pd (ferromagnetic in r²SCAN, unlike the real metal; the moments lower that metal by about 10 meV per Pd atom) and fcc Al.", "Our list of phases has no other structure of this formula, so none was compared."], "caution": "Some of these results are doubtful; see the notes after them.", "values": {"formation_energy_eV_per_atom": -0.581, "energy_above_hull_meV_per_atom": 94, "cohesive_energy_eV_per_atom": 3.44, "band_gap_eV": 0.0, "states_at_fermi_level_per_eV_per_atom": 0.31, "unenhanced_sommerfeld_coefficient_mJ_per_K2_per_mol_of_atoms": 0.74, "density_g_per_cm3": 5.86, "volume_Å3_per_atom": 16.27, "magnetic_order": "none", "dimensions_of_bonding": 3, "is_polar": false, "nearest_neighbours_Å": {"Mg–Pd": 2.69, "Mg–Al": 2.9}, "neighbours": {"Mg1": "8 Pd at 2.74 Å and 6 Mg (2 at 3.08 and 4 at 3.20 Å)", "Mg2": "8 Pd (4 at 2.74 and 4 at 2.76 Å) and 6 Mg (1 at 3.04, 1 at 3.08 and 4 at 3.20 Å)", "Mg3": "4 Pd at 2.69 Å, 4 Al at 2.90 Å and 5 Mg (1 at 3.04 and 4 at 3.20 Å)", "Pd1": "8 Mg at 2.74 Å and 6 Pd (1 at 3.08, 1 at 3.13 and 4 at 3.20 Å)", "Pd2": "8 Mg (4 at 2.69 and 4 at 2.76 Å), 5 Pd (1 at 3.13 and 4 at 3.20 Å) and 1 Al at 3.27 Å", "Al": "8 Mg at 2.90 Å, 4 Al at 3.20 Å and 2 Pd at 3.27 Å"}, "lowest_mixture_of_other_formulas": [{"formula": "Mg3Pd2Al", "space_group": "Fd-3m", "share_of_atoms": 0.6, "formation_energy_eV_per_atom": -0.647, "structure_is_by_analogy": true}, {"formula": "MgPd", "space_group": "Pm-3m", "share_of_atoms": 0.4, "formation_energy_eV_per_atom": -0.717, "structure_is_from": "the Materials Project"}], "energy_above_that_mixture_meV_per_atom": 94}, "structure": {"cell": {"a": 3.202, "c": 15.872}, "sites": [["Mg", "1a", 0, 0, 0], ["Mg", "2g", 0, 0, 0.1943], ["Mg", "2g", 0, 0, 0.3857], ["Pd", "2h", 0.5, 0.5, 0.0969], ["Pd", "2h", 0.5, 0.5, 0.294], ["Al", "1d", 0.5, 0.5, 0.5]], "relaxed_in": "r²SCAN", "before_relaxation": {"source": "a calculated one from the Alexandria database", "space_group": "P4/mmm", "cell": {"a": 3.023, "c": 18.381}, "sites": [["Mg", "1a", 0, 0, 0], ["Mg", "2g", 0, 0, 0.1904], ["Mg", "2g", 0, 0, 0.3805], ["Pd", "2h", 0.5, 0.5, 0.0953], ["Pd", "2h", 0.5, 0.5, 0.2865], ["Al", "1d", 0.5, 0.5, 0.5]]}}, "notes_on_the_results": {"notes": ["DFT reaches this structure both by itself and after a learned potential has taken the relaxation's first steps. No distortion of lower symmetry was looked for, except any that an order of spins or orbitals brings, so the crystal may be unstable against one.", "The crystal's relaxation moved far from the starting structure.", "No lower state came from starting with parallel spins."]}, "run_times": {"relaxation_and_ground_state": ["The learned potential PET-MAD, first guess at the structure, which DFT may not use (10 atoms): 18 s on 4 vCPUs (AMD EPYC).", "r²SCAN single point, 6 runs (10 atoms): from 11 s (50 k-points, spin-polarised) to 42 s (256 k-points, spin-polarised, light settings) on 4 vCPUs (Intel Xeon), summing to 2.3 min.", "r²SCAN relaxation (10 atoms, 256 k-points, 4 steps): 9 s on 16 vCPUs (Intel Xeon).", "r²SCAN relaxation, 2 runs (10 atoms, 98 k-points): 11 s (2 steps) and 32 s (14 steps) on 4 vCPUs (Intel Xeon).", "r²SCAN single point with band energies (10 atoms, 288 k-points, bands at 145 k-points): 11 s on 16 vCPUs (Intel Xeon).", "Together these used 19 vCPU-minutes."]}}